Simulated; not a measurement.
{"formula": "MgFeSnO4", "space_group": "Imma", "property": "magnetic ordering temperature, exchange couplings and magnons", "method": {"name": "r²SCAN+U (U = 2.5 eV on Fe) fit to collinear orders' energies, with a classical Monte Carlo", "program": "The DFT code and UppASD 6.0.2", "known_error": "On oxides and fluorides with a U it was mostly too low, and came within a quarter of the measured ordering temperature for 7 of 9 in our first test but only 1 of 11 in a second, where it gave 0.1 to 2 times the measured one, and it was far too high for a ferromagnetic iodide."}, "notes": ["The couplings are from the energies of collinear orders, with the relaxed crystal held. 15 runs were made, in cells of up to 28 atoms. The k-meshes have 30 to 64 points.", "The magnons are from linear spin-wave theory without anisotropy.", "The Curie–Weiss temperature is much rougher than an ordering temperature, and can have the wrong sign where couplings compete.", "A coupling's neighbours are the number of such pairs that an atom of its first site has, on average.", "With the same couplings, quantum spins S would have mean-field and Curie–Weiss temperatures (S + 1)/S times as large as these classical ones.", "With a U the couplings and magnons may still be too strong. Classical spins order too low, which can hide that in the temperature.", "The values leave out spin–orbit coupling.", "The remaining notes are on the crystal's structure and ground state.", "In our tests on oxides, the gap in r²SCAN with a U missed measured ones by 0.5 eV on average, and was about as often too wide as too narrow.", "r²SCAN+U can choose the wrong magnetic order, or give one to a crystal that really has none."], "caution": "The crystal's structure or ground state is in some doubt; see the notes after the results.", "values": {"neel_temperature_K": 18, "mean_field_temperature_K": 31, "curie_weiss_temperature_K": -42, "model_keeps_the_order": true, "magnon_bandwidth_meV": 4.5, "fastest_magnon_speed_km_per_s": 1.8, "slowest_magnon_speed_km_per_s": 0.94, "mean_spins_with_what_they_induce_μB": {"Fe": 4.0}, "chief_couplings": [{"pair": "Fe–Fe", "distance_Å": 3.01, "neighbours": 2, "spins": "opposed", "J_meV": -3.21}, {"pair": "Fe–Fe", "distance_Å": 5.41, "neighbours": 4, "spins": "parallel", "J_meV": 0.02}, {"pair": "Fe–Fe", "distance_Å": 6.02, "neighbours": 2, "spins": "parallel", "J_meV": -0.48}, {"pair": "Fe–Fe", "distance_Å": 6.19, "neighbours": 4, "spins": "opposed", "J_meV": -0.61}, {"pair": "Fe–Fe", "distance_Å": 6.19, "neighbours": 4, "spins": "opposed", "J_meV": -0.11}, {"pair": "Fe–Fe", "distance_Å": 6.25, "neighbours": 2, "spins": "parallel", "J_meV": -0.27}, {"pair": "Fe–Fe", "distance_Å": 6.94, "neighbours": 4, "spins": "opposed", "J_meV": -0.05}]}, "structure": {"cell": {"a": 6.016, "b": 6.254, "c": 8.827}, "sites": [["Mg", "4e", 0, 0.25, 0.6385], ["Fe", "4c", 0.25, 0.25, 0.25], ["Sn", "4a", 0, 0, 0], ["O", "8h", 0, 0.011, 0.2311], ["O", "8i", 0.2334, 0.25, 0.9997]], "relaxed_in": "r²SCAN+U (U = 2.5 eV on Fe)", "starting_structure": "a calculated one from the Alexandria database"}, "ground_state": {"method": "r²SCAN+U", "program": "dft", "energy_above_hull_meV_per_atom": 20, "magnetic_order": "antiferromagnetic"}, "notes_on_the_results": {"notes": ["They are fitted to E = −Σ J e·e over pairs of unit vectors, so a positive J favours parallel spins. There are 7 couplings, out to 6.9 Å, which take in those of longer bonds. The fit misses the energies by 0.01 meV per spin, where those energies span 9.5 meV per spin.", "All of one atom's couplings add up to: Fe +8.09 meV. In such a sum each counts as positive where it favours this order. In the model, parallel spins lie 9.5 meV per spin above this order, with the structure held.", "In the model this order is stable against every small turn, so no spiral, canting or other order lies lower.", "The remaining notes are on the crystal's structure and ground state.", "The lowest calculated mixture of competing phases rests on the fitted energy of Fe, with which that metal's compounds are usually off by 0.1 eV for each of its atoms, and seldom by over 0.3. Alloys and other metal-rich compounds of Fe are left out in r²SCAN+U, and one of them might lower the mixture."]}, "run_times": {"this_property": ["r²SCAN+U single point, 5 runs (spin-polarised): from 20 s (14 atoms, 4×4×4 k-mesh) to 41 s (28 atoms, 36 k-points) on 4 vCPUs (AMD EPYC), summing to 2.2 min.", "r²SCAN+U single point, 10 runs (28 atoms, 30 k-points, spin-polarised): 14 to 24 s each on 16 vCPUs (AMD EPYC), summing to 2.9 min.", "UppASD, classical Heisenberg Monte Carlo temperature scan with the model's ground state and spin waves (4 spins and 44 couplings per cell, supercells of some thousands of spins): 27 s on 16 vCPUs (AMD EPYC).", "Together these used 62 vCPU-minutes."]}}